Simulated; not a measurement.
{"formula": "NbPd5Zn", "space_group": "P4/mmm", "property": "plasma frequency and Fermi velocity", "method": {"name": "r²SCAN", "program": "The DFT code and BoltzTraP2 26.3.1", "known_error": "In our tests on 28 metals, its plasma frequencies missed the measured ones by 13% in the median and were mostly too high, most of all in the magnets Fe and FeSn, at 1.7 and 2.6 times the measured."}, "notes": ["BoltzTraP2 interpolated the bands from 192 irreducible k-points. The sums over the Fermi surface are at 300 K, without spin–orbit coupling. The plasma frequency is Drude's, unscreened. All electrons are taken to have one mean free path λ, which isn't calculated. Correlations that make electrons heavier are left out."], "structure": {"cell": {"a": 3.984, "c": 6.896}, "sites": [["Nb", "1a", 0, 0, 0], ["Pd", "1c", 0.5, 0.5, 0], ["Pd", "4i", 0, 0.5, 0.2733], ["Zn", "1d", 0.5, 0.5, 0.5]], "relaxed_in": "r²SCAN", "starting_structure": "a calculated one from the Alexandria database"}, "values": {"plasma_frequency_eV": 3.8, "rms_fermi_velocity_1e5_m_per_s": 6.79, "resistivity_times_mean_free_path_1e-16_ohm_m2": 24.1, "lowest_plasma_frequency_eV": 2.89, "highest_plasma_frequency_eV": 4.18, "resistivity_times_mean_free_path_along_best_axis_1e-16_ohm_m2": 20.1, "resistivity_times_mean_free_path_along_worst_axis_1e-16_ohm_m2": 40.3}, "ground_state": {"method": "r²SCAN", "program": "dft", "energy_above_hull_meV_per_atom": 51, "magnetic_order": "none"}, "notes_on_the_results": {"notes": ["The plasma frequency is 4.18 eV in the ab plane and 2.89 along c, with a root mean square of 3.80. On their own k-mesh, these sums have 0.19 states per eV and atom at the Fermi level.", "The resistivity times λ is 20.1 × 10⁻¹⁶ Ω m² in the ab plane and 40.3 along c, with a harmonic mean of 24.1."]}, "run_times": {"this_property": ["r²SCAN single point with band energies, 2 runs (7 atoms, 392 k-points): 14 s (bands at 75 k-points) and 15 s (bands at 192 k-points) on 4 vCPUs (AMD EPYC).", "r²SCAN single point with band energies (7 atoms, 392 k-points, bands at 320 k-points): 11 s on 16 vCPUs (AMD EPYC).", "BoltzTraP2, band interpolation and Boltzmann transport, 2 runs (7 atoms, 5 bands): 7 s (75 irreducible k-points) and 7 s (192 irreducible k-points) on 4 vCPUs (AMD EPYC).", "Together these used 5.8 vCPU-minutes."]}}